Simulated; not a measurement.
{"formula": "C5H4Cl2Cu3N3", "space_group": "P2_1/m", "property": "Seebeck coefficient against doping and temperature", "of": {"carriers": "holes"}, "method": {"name": "Boltzmann equation at a constant relaxation time, on r²SCAN's bands with spin–orbit coupling and without rVV10", "program": "The DFT code and BoltzTraP2 26.3.1", "known_error": "In our tests on 18 doped crystals with gaps under 1 eV in r²SCAN, it missed 76 measured coefficients by 24 μV/K in the median, and nine in ten by under 100. Our checks add no k-points between the lines that a note describes, so a value can occasionally be off by several times what they show, above all where many bands cross near an edge, as in a supercell."}, "notes": ["Each mass is that of one parabolic band with as many holes and the same conductivity or Seebeck coefficient. Those are of the holes alone, and count the undoped crystal's own among them.", "The values without an axis are for grains of all orientations side by side. In so low a symmetry the axes are the conductivity's principal ones, which are found anew at each doping and temperature.", "While one sign of carrier conducts, the coefficient depends on how the relaxation time changes with energy, and not on its length. The second set of values has scattering in proportion to the density of states, which in doped crystals missed measurements by more, nearly always falling short, and sometimes had the wrong sign.", "Doping only moves the Fermi level in the static crystal's bands, which is crude at 10²¹ per cm³. Phonon drag and polarons are left out, and whether the crystal can be so doped or so heated isn't calculated.", "The remaining notes are on the crystal's structure and ground state.", "r²SCAN binds monovalent Cu in halides too weakly against divalent Cu and the metal, by 0.3 to 0.5 eV for each Cu atom in our tests against measurement. So it makes the real CuCl, CuBr and CuI unstable, and halides with less Cu too stable.", "r²SCAN+rVV10 puts Cu's and Ag's filled d levels too high, so such a compound's gap is typically 0.6 to 1.1 eV too narrow, and can close."], "caution": "Some of these results are doubtful; see the notes after them.", "values": {"net_doping_per_cm3": [1e+18, 1e+19, 1e+20, 1e+21], "seebeck_coefficient_microvolt_per_K": {"300 K": [768, 570, 371, 170], "600 K": [432, 589, 395, 191], "900 K": [-430, -190, 380, 211]}, "seebeck_coefficient_with_scattering_by_density_of_states_microvolt_per_K": {"300 K": [745, 547, 349, 153], "600 K": [-292, 562, 393, 192], "900 K": [-555, -531, 249, 220]}, "seebeck_coefficient_by_axis_microvolt_per_K": {"best conducting": {"300 K": [771, 572, 374, 171], "600 K": [549, 589, 393, 188], "900 K": [-528, -252, 392, 206]}, "second": {"300 K": [null, null, null, null], "600 K": [-184, null, null, null], "900 K": [-302, -215, null, null]}, "third": {"300 K": [797, 599, 399, 193], "600 K": [null, 594, 420, 218], "900 K": [null, null, 304, 260]}}, "conductivity_over_relaxation_time_1e18_per_ohm_m_s": {"300 K": [0.0019, 0.019, 0.18, 1.6], "600 K": [0.0014, 0.011, 0.1, 0.95], "900 K": [0.036, 0.025, 0.075, 0.67]}, "conductivity_over_relaxation_time_by_axis_1e18_per_ohm_m_s": {"best conducting": {"300 K": [0.0039, 0.039, 0.39, 3.5], "600 K": [0.0027, 0.022, 0.22, 2.0], "900 K": [0.069, 0.043, 0.15, 1.4]}, "second": {"300 K": [null, null, null, null], "600 K": [0.00077, null, null, null], "900 K": [0.033, 0.026, null, null]}, "third": {"300 K": [0.00048, 0.0048, 0.048, 0.46], "600 K": [null, 0.0033, 0.032, 0.3], "900 K": [null, null, 0.03, 0.25]}}, "undoped_seebeck_coefficient_microvolt_per_K": {"600 K": -606, "900 K": -445}, "undoped_seebeck_coefficient_with_scattering_by_density_of_states_microvolt_per_K": {"600 K": -778, "900 K": -552}, "undoped_seebeck_coefficient_by_axis_microvolt_per_K": {"best conducting": {"600 K": -700, "900 K": -534}, "second": {"600 K": -528, "900 K": -323}, "third": {"600 K": null, "900 K": null}}, "undoped_conductivity_over_relaxation_time_1e18_per_ohm_m_s": {"600 K": 0.0016, "900 K": 0.038}, "undoped_conductivity_over_relaxation_time_by_axis_1e18_per_ohm_m_s": {"best conducting": {"600 K": 0.0029, "900 K": 0.074}, "second": {"600 K": 0.0016, "900 K": 0.035}, "third": {"600 K": null, "900 K": null}}, "undoped_carriers_of_each_sign_per_cm3": {"600 K": 2.1e+17, "900 K": 5.9e+18}, "fermi_level_below_the_valence_band_top_eV": {"300 K": [-0.19, -0.13, -0.07, 0.0], "600 K": [-0.42, -0.3, -0.18, -0.05], "900 K": [-0.51, -0.46, -0.3, -0.11]}, "conductivity_mass_in_electron_masses": {"300 K": [15, 15, 15, 17], "600 K": [27, 27, 27, 30], "900 K": [38, 38, 39, 42]}, "seebeck_mass_in_electron_masses": {"300 K": [8.4, 8.4, 8.3, 7.3], "600 K": [5.0, 5.0, 5.0, 4.4], "900 K": [3.9, 3.9, 3.9, 3.5]}, "highest_power_factor_over_relaxation_time_1e10_W_per_m_K2_s": {"300 K": 4.9, "600 K": 3.5, "900 K": 3.0}, "doping_at_that_power_factor_per_cm3": {"300 K": 8e+20, "600 K": 9e+20, "900 K": 1e+21}, "seebeck_coefficient_at_that_power_factor_microvolt_per_K": {"300 K": 194, "600 K": 201, "900 K": 211}, "gap_of_these_bands_eV": 0.9}, "structure": {"cell": {"a": 3.521, "b": 16.795, "c": 6.963, "beta": 90.99}, "sites": [["Cu", "2e", 0.108, 0.25, 0.372], ["Cu", "4f", 0.4373, 0.1767, 0.758], ["C", "2e", 0.3449, 0.25, 0.9609], ["C", "4f", 0.3812, 0.0024, 0.8171], ["C", "4f", 0.4187, 0.5693, 0.9138], ["N", "2e", 0.2825, 0.25, 0.1271], ["N", "4f", 0.4615, 0.072, 0.9027], ["H", "4f", 0.2836, 0.0042, 0.6686], ["H", "4f", 0.355, 0.6254, 0.8435], ["Cl", "4f", 0.0923, 0.6422, 0.4621]], "relaxed_in": "r²SCAN+rVV10", "starting_structure": "a measured one from the Crystallography Open Database"}, "ground_state": {"method": "r²SCAN+rVV10", "program": "dft", "energy_above_hull_meV_per_atom": 220, "magnetic_order": "none"}, "notes_on_the_results": {"notes": ["The undoped crystal's own electrons and holes change the coefficient by 10 μV/K or more up to 10¹⁸ per cm³ at 600 K and up to 10²⁰ at 900 K, and the second set's often at heavier doping and lower temperature too. Those values, of which some even have their sign reversed, hang on the gap, and on giving electrons and holes the same relaxation time. r²SCAN usually makes a gap too narrow. HSE06 gives these bands a gap of 2.11 eV.", "The holes are so heavy that they may hop rather than move in bands, which the calculation assumes.", "The bands have a gap of 0.90 eV, against a gap of 0.91 eV without spin–orbit coupling.", "The sums count the calculated bands' states within 1.2 eV of the band edges, with BoltzTraP2's limit on the Fermi function's argument (fd._FD_XMAX) set to 60. For the second set, our script finds the mean squared velocity at each energy in bins of 0.005 meV, on up to eight randomly shifted k-meshes.", "BoltzTraP2 interpolated the bands from 324 k-points that symmetry leaves distinct, and misses further points near the edges by about 1 meV. The crystal's lattice planes lie up to 16.8 Å apart, so each k-point near a band edge was put on a line of 16 across the zone, at right angles to those planes. As a check, the sums were repeated with lines of half as many, and with a Fourier series that is smoother from one line to the next, each time with other random shifts. That changes the given tables of Seebeck coefficients and conductivities by 5% or less, with a coefficient's size taken as at least 86 μV/K and at most 500. Any that it changes by over 5%, or doesn't give, is null, as is an axis's coefficient wherever its conductivity is. So is any mass or power factor that rests on one, or itself changes by over 10%, or whose best doping isn't settled.", "The undoped values hang on the gap, and the coefficient above all on the assumption that electrons and holes have the same relaxation time. At 300 K so few carriers cross the gap that they aren't given.", "The highest power factor is sought among the dopings of 10¹⁷ to 10²¹ per cm³ that give the coefficient the carriers' own sign, and leave the Fermi level within 0.5 eV of the gap. At 900 K it is still rising at one of those limits.", "The remaining notes are on the crystal's structure and ground state.", "Its volume ends 5% smaller than in the measured structure from which it began."]}, "run_times": {"this_property": ["r²SCAN single point (34 atoms, 24 k-points): 20 s on 4 vCPUs (AMD EPYC).", "r²SCAN single point (34 atoms, 108 k-points): 17 s on 16 vCPUs (AMD EPYC).", "r²SCAN single point with band energies, 3 runs (34 atoms, 72 k-points): from 12 s (bands at 11 k-points) to 34 s (bands at 143 k-points) on 16 vCPUs (AMD EPYC), summing to 66 s.", "r²SCAN+SOC single point with band energies, 2 runs (34 atoms, 48 k-points): 34 s (bands at 54 k-points) and 94 s (bands at 42 k-points) on 16 vCPUs.", "r²SCAN+SOC single point with band energies, 2 runs (34 atoms, 48 k-points, bands at 133 k-points): 2.6 to 3.0 min each on 16 vCPUs (Intel Xeon).", "BoltzTraP2, band interpolation and Boltzmann transport, 3 runs (34 atoms, 20 bands): from 12 s (180 irreducible k-points) to 35 s (324 irreducible k-points) on 4 vCPUs (AMD EPYC), summing to 77 s.", "Together these used 2.5 vCPU-hours."]}}